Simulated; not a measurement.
{"formula": "MgHf2O5", "space_group": "Cmcm", "property": "vacancy", "of": {"defect": "Mg vacancy", "charge": 0}, "method": {"name": "r²SCAN supercell, relaxed in a fixed cell", "program": "dft", "known_error": "In 25 pure metals the vacancy's energy was 0.3 eV from the measured one on average and up to 1.1 eV off, and five vacancies other than O's in compounds with a gap were 0.2 to 1.1 eV too low; no alloy or metallic compound was checked, and of magnetic compounds only two oxides, whose O vacancies were 0.3 and 0.9 eV too high."}, "notes": ["It is in a supercell of 80 atoms that repeats every 10.3 Å.", "In the compound the chemical potential of Mg is at most its element's, and wherever it is lower, the vacancy costs less by as much.", "Only the neutral defect was calculated, though in a crystal with a gap a charged one may cost less.", "The values leave out spin–orbit coupling.", "The remaining notes are on the crystal's structure and ground state.", "The gap in r²SCAN is typically 20 to 30% too narrow, by our tests."], "caution": "Some of these results are doubtful; see the notes after them.", "structure": {"cell": {"a": 3.953, "b": 10.297, "c": 10.407}, "sites": [["Mg", "4c", 0, 0.1854, 0.25], ["Hf", "8f", 0, 0.1369, 0.5684], ["O", "4c", 0, 0.7717, 0.25], ["O", "8f", 0, 0.0491, 0.1136], ["O", "8f", 0, 0.3063, 0.0672]], "relaxed_in": "r²SCAN", "starting_structure": "a guess, made by putting other elements into another crystal's structure, and relaxing or resizing it with learned potentials"}, "values": {"formation_energy_with_its_atom_put_in_its_element_eV": 9.36, "element_as": "hcp Mg (space group P6_3/mmc)", "change_of_net_moment_muB": 0.0}, "ground_state": {"method": "r²SCAN", "program": "dft", "energy_above_hull_meV_per_atom": 42, "magnetic_order": "none"}, "notes_on_the_results": {"notes": ["Those differ slightly, which adds to the error of any difference between the runs, and can by itself fail a check.", "With no atom moved, it would take 11.04 eV in a run without spin, and perhaps far less with spin.", "Relaxing moves the nearest atoms: 6 O by between 0.16 Å inwards and 0.30 Å outwards. That counts only the distance from the site, and the whole move is up to 0.74 Å. The distances that shorten by 0.4 Å or more, to under 3.6 Å, are 1 O–O from 2.84 to 1.47 Å and 2 Hf–O from 3.82 to 3.08 Å.", "The crystal's gap in r²SCAN is 5.42 eV, and the vacancy leaves 4.0 electrons in it, about 0.6 eV above the valence band, and 2.0 empty states in it, about 4.2 eV above the valence band.", "A learned potential (PET-OMat) gave DFT its first guess. It also pushed the atoms around this vacancy to look for other minima, and the lowest that it reached in that way led DFT to a higher form. Four further starting structures for DFT had a new bond between two of the vacancy's anions. One of those gave the lowest form. Also relaxed: the same site from its first guess, 0.32 eV higher (its largest move is O's 0.27 Å); the same site from a pushed guess, 0.94 eV higher (its largest move is Mg's 2.26 Å and its shortest new contact is Mg–O at 2.11 Å); the same site from a starting structure with bonded anions, 0.96 eV higher (its largest move is O's 1.23 Å and its shortest new contact is O–O at 1.50 Å); the same site from a starting structure with bonded anions, 1.51 eV higher; the same site from a starting structure with bonded anions, 1.60 eV higher."]}, "run_times": {"this_property": ["The learned potential PET-OMat, relaxations of a supercell with a vacancy (79 atoms, 1 defect position): 90 s on 16 vCPUs (AMD EPYC).", "r²SCAN relaxation in a fixed cell, 10 runs (6 k-points): from 30 s (80 atoms, 5 steps) to 2.2 min (79 atoms, spin-polarised, 11 steps) on 16 vCPUs (AMD EPYC), summing to 9.6 min.", "r²SCAN single point, 14 runs (79 atoms): from 29 s to 50 s (both of those: 6 k-points, spin-polarised) on 16 vCPUs (AMD EPYC), summing to 9.1 min.", "r²SCAN single point, 3 runs: from 11 s (16 atoms, 30 k-points) to 57 s (79 atoms, 6 k-points) on 4 vCPUs (AMD EPYC), summing to 85 s.", "r²SCAN single point, 2 runs (79 atoms, 6 k-points, spin-polarised): 4.0 to 6.0 min each on 16 vCPUs (AMD EPYC).", "Together these used 8.1 vCPU-hours.", "Its runs, timed or not, include those on the perfect crystal, but not any shared ones behind its element's energy."]}}